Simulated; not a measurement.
{"formula": "HgSnTeO6", "space_group": "P-31c", "property": "relaxed structure and formation energy", "method": {"name": "r²SCAN", "program": "our DFT code", "known_error": "On oxides and halides in our tests, it missed measured formation enthalpies by 0.07 eV per atom and volumes by 1% on average. Its competing phases and elements may have used any of our builds. Put on one zero, their energies agreed within 0.13 meV per atom in nine of ten, but about one magnetic run in fifty ended in another state."}, "notes": ["A learned potential took the relaxation's first steps, and DFT finished it. No distortion of lower symmetry was looked for, except any that an order of spins or orbitals brings, so the crystal may be unstable against one.", "The values with spin–orbit coupling rest on a further run, with no atom moved. All the others leave it out. In our tests on six compounds, our DFT code and VASP differed by 0.01 eV per atom on average in the coupling's effect on the formation energy.", "The hull is built from a list of measured and predicted phases of these elements, in the same method. Most of those were relaxed by a learned potential and then loosely by DFT, which in a few left the potential's cell as it was.", "Our list of phases has no other structure of this formula, so none was compared.", "The gap of an oxide of Zn, Cd, In or tetravalent Sn in r²SCAN is often half the real one."], "values": {"formation_energy_eV_per_atom": -1.162, "energy_above_hull_meV_per_atom": 11, "cohesive_energy_eV_per_atom": 3.72, "band_gap_eV": 1.08, "gap_is_direct": false, "least_direct_gap_eV": 1.12, "density_g_per_cm3": 7.51, "volume_Å3_per_atom": 13.33, "magnetic_order": "none", "formation_energy_with_spin_orbit_eV_per_atom": -1.146, "band_gap_with_spin_orbit_eV": 1.02, "least_direct_gap_with_spin_orbit_eV": 1.06, "dimensions_of_bonding": 3, "is_polar": false, "nearest_neighbours_Å": {"Te–O": 1.94, "Sn–O": 2.07, "Hg–O": 2.4}, "neighbours": {"Hg": "6 O at 2.40 Å [HgO₆ octahedron]", "Sn": "6 O at 2.07 Å [SnO₆ octahedron, angles 77 to 95°]", "Te": "6 O at 1.94 Å [TeO₆ octahedron, angles 83 to 94°]", "O": "1 Te at 1.94 Å, 1 Sn at 2.07 Å (Te–O–Sn 100°) and 1 Hg at 2.40 Å"}, "shortest_distances_of_other_pairs_Å": {"Hg–Sn": 3.93}, "lowest_mixture_of_other_formulas": [{"formula": "HgTeO4", "space_group": "P2_1/c", "share_of_atoms": 0.667, "formation_energy_eV_per_atom": -0.825, "structure_is_by_analogy": true}, {"formula": "SnO2", "space_group": "P4_2/mnm", "share_of_atoms": 0.333, "formation_energy_eV_per_atom": -1.869, "structure_is_from": "the Materials Project"}], "energy_above_that_mixture_meV_per_atom": 11}, "structure": {"cell": {"a": 5.325, "c": 9.772}, "sites": [["Hg", "2b", 0, 0, 0], ["Sn", "2c", "1/3", "2/3", 0.25], ["Te", "2d", "2/3", "1/3", 0.25], ["O", "12i", 0.0184, 0.3792, 0.6395]], "relaxed_in": "r²SCAN", "before_relaxation": {"source": "a calculated one from the Alexandria database", "space_group": "P-31c", "cell": {"a": 5.394, "c": 9.963}, "sites": [["Hg", "2b", 0, 0, 0], ["Sn", "2c", "1/3", "2/3", 0.25], ["Te", "2d", "2/3", "1/3", 0.25], ["O", "12i", 0.0182, 0.3796, 0.6396]]}}, "notes_on_the_results": {"notes": ["Through its 6 O, Hg shares corners with 6 Sn and 6 Te. Through its 6 O, Sn shares edges with 3 Te, and corners with 6 Hg. Through its 6 O, Te shares edges with 3 Sn, and corners with 6 Hg.", "The formation energy is relative to solid Hg, grey Sn, trigonal Te and O₂ molecules.", "The relaxed crystal is itself among the listed phases, one from Alexandria.", "No moments survive from a start with parallel spins.", "The band gap is indirect, from a point near k = (0.31, 0.3, 0.32) to Γ. The least direct gap lies at Γ. Here k is in the reciprocal axes of the conventional cell."]}, "run_times": {"relaxation_and_ground_state": ["The learned potential PET-MAD, first guess at the structure, which DFT may not use (18 atoms): 14 s on 4 vCPUs (AMD EPYC).", "Our DFT code, r²SCAN single point, 3 runs (18 atoms): from 9 s (32 k-points) to 12 s (48 k-points, spin-polarised) on 4 vCPUs (AMD EPYC), summing to 32 s.", "Our DFT code, r²SCAN relaxation (18 atoms, 48 k-points, 6 steps): 13 s on 4 vCPUs (AMD EPYC).", "Our DFT code, r²SCAN single point with band energies (18 atoms, 48 k-points, bands at 52 k-points): 7 s on 16 vCPUs (AMD EPYC).", "Our DFT code, r²SCAN single point with band energies, 5 runs (18 atoms, 48 k-points): from 6 s (bands at 14 k-points) to 16 s (bands at 33 k-points) on 4 vCPUs (AMD EPYC), summing to 61 s.", "Our DFT code, r²SCAN+SOC single point with band energies (18 atoms, 32 k-points, bands at 8 k-points): 8 s on 16 vCPUs (AMD EPYC).", "Together these used 12 vCPU-minutes."]}}